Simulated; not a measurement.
{"formula": "Lu2O3", "space_group": "Ia-3", "property": "elastic stiffness", "method": {"name": "r²SCAN, from the stresses under strains of about 1% with the atoms relaxed, at 0 K", "program": "dft", "known_error": "In our tests of r²SCAN on semiconductors and insulators without moments, the bulk modulus was typically 6% from the measured one (167 crystals), and the shear modulus 4%, mostly too high (57)."}, "notes": ["The constants are the independent ones, in Voigt's notation.", "The first three moduli are a polycrystal's, as Hill's means of Reuss's and Voigt's bounds, and they give the sound speeds and the Debye temperature. The hydrostatic bulk modulus is a single crystal's, in the limit of zero pressure. The minimum conductivity is Cahill's estimate of what vibrations alone would carry in the same solid fully disordered, at high temperature, and isn't the crystal's.", "An elastically stable crystal can still have unstable vibrations.", "The remaining notes are on the crystal's structure and ground state.", "The gap in r²SCAN is typically 20 to 30% too narrow, by our tests."], "caution": "The crystal's structure or ground state is in some doubt; see the notes after the results.", "values": {"bulk_modulus_GPa": 163, "shear_modulus_GPa": 74.8, "young_modulus_GPa": 195, "poisson_ratio": 0.3, "elastically_stable": true, "elastic_constants_GPa": {"C11": 248, "C12": 121, "C44": 83.4}, "density_g_per_cm3": 9.51, "hydrostatic_bulk_modulus_GPa": 163, "bulk_modulus_bounds_GPa": [163, 163], "shear_modulus_bounds_GPa": [74.2, 75.5], "universal_anisotropy_index": 0.09, "bulk_over_shear_modulus": 2.18, "young_moduli_along_x_y_z_GPa": [169, 169, 169], "linear_compressibilities_along_x_y_z_per_TPa": [2.04, 2.04, 2.04], "longitudinal_sound_speed_km_per_s": 5.26, "transverse_sound_speed_km_per_s": 2.8, "mean_sound_speed_km_per_s": 3.13, "debye_temperature_K": 388, "minimum_lattice_thermal_conductivity_W_per_m_K": 1.0}, "measured": ["The measured bulk modulus is 161 GPa, fitted for zero porosity, by sonic resonance, on polycrystals (assessed by Munro, NISTIR 6853, 2002).", "The measured isotropic Young's modulus is 204 GPa, fitted for zero porosity, by sonic resonance, on polycrystals (assessed by Munro, NISTIR 6853, 2002).", "The measured isotropic Poisson's ratio is 0.287, with about 4% of pores, at 20 °C, by sonic resonance, on a polycrystal (quoted by Munro, NISTIR 6853, 2002).", "Crystals usually soften as they warm, so a modulus that is measured at room temperature tends to lie below the true one at 0 K.", "Measured: Debye temperature 376.1 K (Mn2O3 type, polycrystal, 293 K, from elastic constants, 96% dense).", "Measured: Poisson's ratio 0.287 (Mn2O3 type, polycrystal, 293 K, 96% dense, resonance).", "Measured: Poisson's ratio 0.287 (293 K).", "Measured: Young's modulus 200 GPa (ceramic).", "Measured: Young's modulus 204 GPa.", "Measured: bulk modulus 139 GPa (293 K).", "Measured: density 9.42 g/cm³ (bcc).", "Measured: density 9.4 g/cm³ (powder).", "Measured: density 9.41 g/cm³ (cubic, 298 K).", "Measured: longitudinal speed of sound 5.073 km/s (Mn2O3 type, polycrystal, 293 K, 96% dense, resonance).", "Measured: shear modulus 69.31 GPa (Mn2O3 type, polycrystal, 293 K, 96% dense, resonance).", "Measured: transverse speed of sound 2.772 km/s (Mn2O3 type, polycrystal, 293 K, 96% dense, resonance)."], "structure": {"cell": {"a": 10.358}, "sites": [["Lu", "8a", 0, 0, 0], ["Lu", "24d", 0.2831, 0, 0.25], ["O", "48e", 0.0975, 0.1417, 0.6298]], "relaxed_in": "r²SCAN", "starting_structure": "a calculated one from the Materials Project"}, "ground_state": {"method": "r²SCAN", "program": "dft", "energy_above_hull_meV_per_atom": 0, "magnetic_order": "none"}, "notes_on_the_results": {"notes": ["The remaining notes are on the crystal's structure and ground state.", "Learned potentials relaxed some other structures of this formula and put them higher, and DFT didn't calculate them, so one may still be lower."]}, "run_times": {"this_property": ["r²SCAN relaxation in a fixed cell for the elastic constants, 3 runs (40 atoms, 32 k-points): from 77 s (3 steps) to 2.5 min (4 steps) on 16 vCPUs (AMD EPYC), summing to 5.3 min."]}}